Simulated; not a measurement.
{"formula": "Mn3Ta2S8", "space_group": "Pbam", "property": "surface energy and work function", "of": {"face": "(1 1 0)", "termination": "Mn, with S at 0.32 Å, S at 0.63 Å and Ta at 2.41 Å beneath it as cut"}, "method": {"name": "r²SCAN on a slab", "program": "dft", "known_error": "In our r²SCAN tests on four faces of Fe and Ni, work functions were 0.25 to 1.0 eV too low, and Fe's mean surface energy matched measurement; other magnets' are untested."}, "notes": ["The slab was started in the crystal's magnetic order, and no other was tried at the face.", "The surface stress is rough: in our test on one face of a metal, it went from 0.8 to 1.9 N/m with the mesh and the thickness.", "The moments are sizes, for each element's outermost atoms, however deep those lie. Each is within a sphere whose radius is about 0.4 of its atom's shortest bond, so a change in that bond at the face changes the value by that alone.", "The cut isn't flat, but goes round some atoms.", "The cut breaks 3.3 Mn–S (2.46 Å) bonds per nm², for the two new faces together.", "The slab is bare and stoichiometric. A learned potential (PET-OMat) chose its cut and starting positions, from which r²SCAN relaxed it. A reconstruction may have been missed, and no other thickness was tried.", "The values leave out spin–orbit coupling.", "The remaining notes are on the crystal's structure and ground state.", "Without a U, r²SCAN can turn an insulating sulfide or selenide with moments into a metal, as r²SCAN did GaV₄S₈ in our tests, though most such metals had no gap in HSE06 either.", "r²SCAN can give a metal moments that are too large, or that the real one lacks, and can choose the wrong order."], "caution": "Some of these results are doubtful; see the notes after them.", "values": {"surface_energy_J_per_m2": 0.2, "work_function_eV": 5.04, "tensile_surface_stress_averaged_over_directions_N_per_m": 0.0, "outer_atoms_move_out_from_slab_middle_A": {"Mn": -0.07}, "moment_within_spheres_of_topmost_atoms_μB": {"Mn": 3.26}, "their_moment_within_spheres_in_the_crystal_μB": {"Mn": 3.17}}, "structure": {"cell": {"a": 10.694, "b": 14.803, "c": 3.337}, "sites": [["Mn", "2a", 0, 0, 0], ["Mn", "4g", 0.1431, 0.2714, 0], ["Ta", "4h", 0.1875, 0.8794, 0.5], ["S", "4g", 0.0207, 0.8451, 0], ["S", "4g", 0.2134, 1.0009, 0], ["S", "4h", 0.0814, 0.3704, 0.5], ["S", "4h", 0.2283, 0.715, 0.5]], "relaxed_in": "r²SCAN", "starting_structure": "a guess, made by putting other elements into another crystal's structure, and relaxing or resizing it with learned potentials", "slab": {"atoms": 52, "thickness_A": 17.3, "surface_cell": {"a": 3.34, "b": 18.26, "gamma": 90.0}}}, "ground_state": {"method": "r²SCAN", "program": "dft", "energy_above_hull_meV_per_atom": 67, "magnetic_order": "ferromagnetic"}, "notes_on_the_results": {"notes": ["The atoms of so soft a crystal can stay where the learned potential left them, with forces under the limit, so the outer atoms' moves are unsure."]}, "run_times": {"this_property": ["The learned potential PET-OMat, first guess at the structure, which DFT may not use (26 atoms): 8 s on 4 vCPUs (AMD EPYC).", "The learned potential PET-OMat, screening and relaxations of candidate slabs, 4 runs: from 49 s (at most 96 atoms, 1 face) to 6.4 min (at most 152 atoms, 5 faces) on 16 vCPUs, summing to 12 min.", "r²SCAN relaxation in a fixed cell, 3 runs (spin-polarised, cell with vacuum, 5 steps): from 71 s (26 atoms, 44 k-points) to 2.2 min (52 atoms, 22 k-points) on 16 vCPUs (AMD EPYC), summing to 4.8 min.", "r²SCAN single point, 6 runs (spin-polarised): from 64 s (26 atoms, 476 k-points) to 2.1 min (52 atoms, 51 k-points, cell with vacuum) on 16 vCPUs (AMD EPYC), summing to 8.9 min.", "Together these used 6.9 vCPU-hours.", "These runs were for 3 cuts of its faces together."]}}